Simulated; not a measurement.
{"formula": "Ba2VN3", "space_group": "Cmce", "property": "Seebeck coefficient against doping and temperature", "of": {"carriers": "holes"}, "method": {"name": "Boltzmann equation at a constant relaxation time, on HSE06's bands with spin–orbit coupling, as our own script fitted them to its levels and r²SCAN's", "program": "The DFT code and BoltzTraP2 26.3.1", "known_error": "In our only tests with gaps over 1 eV in r²SCAN, on three oxides and TiCoSb, whose gaps reach 2.2 eV, it fell short of all 14 measured coefficients, typically by a third."}, "notes": ["BoltzTraP2 interpolated the bands from 117 k-points that symmetry leaves distinct, and misses further points near the edges by about 2 meV.", "Each mass is that of one parabolic band with as many holes and the same conductivity or Seebeck coefficient.", "The values without an axis are for grains of all orientations side by side.", "While one sign of carrier conducts, the coefficient depends on how the relaxation time changes with energy, and not on its length. The second set of values has scattering in proportion to the density of states, which in doped crystals missed measurements by more, nearly always falling short, and sometimes had the wrong sign.", "Doping only moves the Fermi level in the static crystal's bands, which is crude at 10²¹ per cm³. Phonon drag and polarons are left out, and whether the crystal can be so doped or so heated isn't calculated.", "The remaining notes are on the crystal's structure and ground state.", "The gap in r²SCAN is typically 20 to 30% too narrow, by our tests."], "caution": "The crystal's structure or ground state is in some doubt; see the notes after the results.", "values": {"net_doping_per_cm3": [1e+18, 1e+19, 1e+20, 1e+21], "seebeck_coefficient_microvolt_per_K": {"300 K": [549, 352, 170, 72], "600 K": [666, 468, 278, 131], "900 K": [743, 545, 350, 176]}, "seebeck_coefficient_with_scattering_by_density_of_states_microvolt_per_K": {"300 K": [487, 291, 114, -8], "600 K": [581, 383, 191, 30], "900 K": [648, 450, 254, 78]}, "seebeck_coefficient_by_axis_microvolt_per_K": {"a": {"300 K": [554, 358, 179, 83], "600 K": [679, 482, 291, 135], "900 K": [750, 552, 357, 178]}, "b": {"300 K": [548, 351, 168, 71], "600 K": [673, 475, 286, 147], "900 K": [754, 556, 362, 189]}, "c": {"300 K": [540, 343, 157, 39], "600 K": [632, 434, 241, 92], "900 K": [706, 508, 313, 146]}}, "conductivity_over_relaxation_time_1e18_per_ohm_m_s": {"300 K": [0.017, 0.17, 1.7, 12], "600 K": [0.013, 0.13, 1.3, 9.7], "900 K": [0.0098, 0.097, 0.95, 7.8]}, "conductivity_over_relaxation_time_by_axis_1e18_per_ohm_m_s": {"a": {"300 K": [0.023, 0.23, 2.3, 20], "600 K": [0.02, 0.2, 1.9, 16], "900 K": [0.015, 0.15, 1.5, 13]}, "b": {"300 K": [0.014, 0.14, 1.3, 9.2], "600 K": [0.011, 0.11, 1.0, 8.2], "900 K": [0.0083, 0.083, 0.81, 7.0]}, "c": {"300 K": [0.015, 0.15, 1.4, 6.1], "600 K": [0.0097, 0.096, 0.89, 5.0], "900 K": [0.0059, 0.059, 0.56, 3.9]}}, "fermi_level_below_the_valence_band_top_eV": {"300 K": [-0.1, -0.04, 0.04, 0.18], "600 K": [-0.27, -0.15, -0.02, 0.14], "900 K": [-0.47, -0.3, -0.11, 0.09]}, "conductivity_mass_in_electron_masses": {"300 K": [1.6, 1.6, 1.7, 2.4], "600 K": [2.1, 2.1, 2.2, 2.9], "900 K": [2.9, 2.9, 3.0, 3.6]}, "seebeck_mass_in_electron_masses": {"300 K": [1.5, 1.5, 1.6, 2.5], "600 K": [1.9, 1.9, 2.0, 2.5], "900 K": [2.3, 2.3, 2.3, 2.6]}, "highest_power_factor_over_relaxation_time_1e10_W_per_m_K2_s": {"300 K": 6.1, "600 K": 17, "900 K": 24}, "doping_at_that_power_factor_per_cm3": {"300 K": 1e+21, "600 K": 1e+21, "900 K": 1e+21}, "seebeck_coefficient_at_that_power_factor_microvolt_per_K": {"300 K": 72, "600 K": 131, "900 K": 176}, "with_a_coefficient_of_at_least_100_microvolt_per_K": {"highest_power_factor_over_relaxation_time_1e10_W_per_m_K2_s": {"300 K": 4.9}, "doping_at_that_power_factor_per_cm3": {"300 K": 2e+20}, "seebeck_coefficient_at_that_power_factor_microvolt_per_K": {"300 K": 130}}, "gap_of_these_bands_eV": 2.41}, "structure": {"cell": {"a": 5.885, "b": 11.576, "c": 12.998}, "sites": [["Ba", "8f", 0, 0.0558, 0.1456], ["Ba", "8f", 0, 0.1411, 0.5775], ["V", "8f", 0, 0.245, 0.3321], ["N", "8e", 0.25, 0.277, 0.25], ["N", "8f", 0, 0.0961, 0.3658], ["N", "8f", 0, 0.1665, 0.9426]], "relaxed_in": "r²SCAN", "starting_structure": "a calculated one from the Materials Project"}, "ground_state": {"method": "r²SCAN", "program": "dft", "energy_above_hull_meV_per_atom": 0, "magnetic_order": "none"}, "notes_on_the_results": {"notes": ["The bands are r²SCAN's, corrected by a fit to HSE06's own levels at 48 k-points. Near the edges the fit misses a point that is left out of it by about 8 meV, on average.", "The bands have a gap of 2.41 eV, against a gap of 1.78 eV in r²SCAN with spin–orbit coupling.", "Within 0.3 eV of their top, the valence bands have maxima at Γ (one valley), at the zone-boundary point k = (0, 1, 0) (one valley, 0.25 eV lower) and at the zone-boundary point k = (0, 1, 0) (one valley, 0.30 eV lower). Here k is in the reciprocal axes of the conventional cell. Near the valence band's top the fit misses one of HSE06's own levels by 33 meV, so a valley there may be only the fit's, and the holes' masses and coefficients may be well off. Near the conduction band's bottom the fit misses one of HSE06's own levels by 36 meV. Valleys with a barrier of under 15 meV between them count as one.", "The highest power factor is sought among the dopings of 10¹⁷ to 10²¹ per cm³ that give the coefficient the carriers' own sign, and leave the Fermi level within 0.5 eV of the gap. At 300, 600 and 900 K it is still rising at one of those limits. At 300 K its coefficient is under 100 μV/K in size, so the carriers' own conduction of heat would leave a poor thermoelectric.", "The remaining notes are on the crystal's structure and ground state.", "Learned potentials relaxed some other structures of this formula and put them higher, and DFT didn't calculate them, so one may still be lower."]}, "run_times": {"this_property": ["r²SCAN+SOC single point with band energies, 5 runs (24 atoms, 24 k-points): from 19 s (bands at 7 k-points) to 57 s (bands at 61 k-points) on 16 vCPUs (AMD EPYC), summing to 3.2 min.", "Gaussian-process model of a hybrid's correction to the bands, 4 runs: 2 to 4 s each on 4 vCPUs (AMD EPYC), summing to 12 s.", "HSE06+SOC single point with band energies, 6 runs (24 atoms, 12 k-points, light settings): from 81 s (bands at 6 k-points) to 98 s (bands at 9 k-points) on 32 vCPUs (AMD EPYC), summing to 8.9 min.", "BoltzTraP2, band interpolation and Boltzmann transport (24 atoms, 16 bands, 117 irreducible k-points): 5 s on 4 vCPUs (AMD EPYC).", "BoltzTraP2, band interpolation and search for valleys (24 atoms, 16 bands, 117 irreducible k-points): 2 s on 4 vCPUs (AMD EPYC).", "Together these used 5.6 vCPU-hours."]}}